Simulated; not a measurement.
{"formula": "TlCu4Se3", "space_group": "P4/mmm", "property": "orbital make-up of the electronic states", "method": {"name": "r²SCAN, with Löwdin's projections of the states", "program": "our DFT code", "known_error": "In our tests on 61 crystals, our DFT code and VASP agreed within 0.05 eV on a centre and 1 point on a share nine times in ten, but another choice of orbitals often changes a share by 10 to 60% of itself, and typically moves a centre by 0.1 eV, or by 0.3 for an early metal's d and 0.7 for a metal's p."}, "notes": ["Our DFT code projects the states on free atoms' orbitals, made orthogonal by Löwdin's method, and our own script averages over energy, so counts and shares are approximate.", "A shell's centre is the mean energy of the middle 80% of its filled states, over all its element's atoms, and its marks are the means around their 10% and 90% points. Its count includes its share of the bonds, so a formally empty shell has one too.", "Energies are from the Fermi level, and states are counted down to −12 eV, or −17 for Tl 6s, Tl 6p and Se 4p. A shell may have gaps between its marks, so its centre is a mean and needn't be a level. Weight in a distant band can pull a mark far out, and the centre too.", "Densities of states are of both spins, and are converged to about 5%, except beside narrow peaks and in dips. Those at the Fermi level are averaged over about 0.1 eV, so beside a steep edge they take in its tail.", "The rest of the states lies in shells that aren't named, such as most elements' outer s, or in no orbital, as between the atoms. Most metals' empty p shells aren't projected on, so their neighbours' counts and shares take in part of that weight.", "These states are calculated without spin–orbit coupling, which would split Se 4p and Tl 6p."], "structure": {"cell": {"a": 3.904, "c": 10.188}, "sites": [["Tl", "1a", 0, 0, 0], ["Cu", "4i", 0, 0.5, 0.3397], ["Se", "1b", 0, 0, 0.5], ["Se", "2h", 0.5, 0.5, 0.2002]], "relaxed_in": "r²SCAN", "starting_structure": "a calculated one from the Materials Project"}, "values": {"filled_shells": {"Tl 6s": {"electrons_per_atom": 1.9, "centre_eV": -5.22, "lower_mark_eV": -6.9, "upper_mark_eV": -2.9}, "Tl 6p": {"electrons_per_atom": 1.0, "centre_eV": null, "lower_mark_eV": null, "upper_mark_eV": -0.8}, "Cu 3d": {"electrons_per_atom": 9.7, "centre_eV": -2.35, "lower_mark_eV": -3.9, "upper_mark_eV": -1.1}, "Se 4p": {"electrons_per_atom": 4.8, "centre_eV": -3.76, "lower_mark_eV": -6.2, "upper_mark_eV": -0.5}}, "states_at_the_fermi_level_per_eV_per_atom": 0.35, "mean_states_per_eV_per_atom_in_ranges_from_the_fermi_level": {"−1.5 to 0 eV": 0.82, "−0.3 to 0 eV": 0.61, "0 to 0.3 eV": 0.25, "0 to 1.5 eV": 0.087}, "shares_at_the_fermi_level_percent": {"Se 4p": 52, "Cu 3d": 42, "Tl 6p": 1, "Tl 6s": 1, "the rest": 4}, "states_at_the_fermi_level_per_eV_per_atom_of_its_element": {"Tl 6s": 0.034, "Tl 6p": 0.04, "Cu 3d": 0.29, "Se 4p": 0.49}}, "ground_state": {"method": "r²SCAN", "program": "our DFT code", "energy_above_hull_meV_per_atom": 18, "magnetic_order": "none"}, "repeats": [{"of": "the analysis of the shells", "report": ["Where the record gives no value, any figure that this repeat has for it isn't a value either.", "Our own script projected VASP's r²SCAN states of our DFT code's structure on free atoms' orbitals, made orthogonal by Löwdin's method, so counts and shares are approximate.", "Filled states per atom, of the shells that this analysis covers, with their centre, and in brackets their mean energies around the 10% and the 90% mark: Tl 6s, 1.9 electrons at −5.22 eV (−6.88 to −2.85); Tl 6p, 0.9 electrons at −5.08 eV (−13.77 to −0.78); Cu 3d, 9.7 electrons at −2.35 eV (−3.90 to −1.08); Se 4p, 4.8 electrons at −3.77 eV (−6.19 to −0.55).", "Energies are from the Fermi level, and states are counted down to −12 eV, or −17 for Tl 6s, Tl 6p and Se 4p. A shell may have gaps between its marks, and a little weight in a distant band can pull either one far out."]}, {"of": "the analysis of the Fermi level", "report": ["Where the record gives no value, any figure that this repeat has for it isn't a value either.", "Our own script projected VASP's r²SCAN states of our DFT code's structure on free atoms' orbitals, made orthogonal by Löwdin's method, so counts and shares are approximate.", "States at the Fermi level, per eV and per atom of each element: Tl 6s 0.034, Tl 6p 0.041, Cu 3d 0.299 and Se 4p 0.498. So the states there are 1% Tl 6s, 1% Tl 6p, 42% Cu 3d, 52% Se 4p and 4% in other orbitals.", "All the states, of both spins, per eV and atom: 0.359 at the Fermi level. Below it they average 0.611 over 0.3 eV and 0.815 over 1.5 eV, and above it 0.253 and 0.086.", "Within 1.5 eV of the Fermi level, and averaged over about 0.1 eV, that density is highest (1.15) at −1.15 eV, and stays above half of that from −1.38 to −0.12 eV. Unaveraged, it is under 0.002, as in a gap or a very light band, from about +0.60 to +1.30 eV."]}], "notes_on_the_results": {"notes": ["Part of Tl 6p lies far down, among the s bands, which pull its lower mark down to −13.8 eV, and can pull its centre too, which comes out at −5.17 eV, so neither is given as a value.", "Within 1.5 eV of the Fermi level the density of states, per eV and atom and averaged over about 0.1 eV, is highest (1.14) at −1.15 eV. It stays above half of that from −1.38 to −0.12 eV. Unaveraged, it is under 0.002, as in a gap or a very light band, from about +0.59 to +1.29 eV."]}, "run_times": {"this_property": ["Our DFT code, r²SCAN single point with density of states (8 atoms, 324 k-points, 2,023-point k-mesh for the density of states): 15 s on 16 vCPUs (AMD EPYC)."]}}